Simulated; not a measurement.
{"formula": "LaPdAl", "space_group": "Pbcm", "property": "optical response and colour of a metal", "method": {"name": "r²SCAN", "program": "dft", "known_error": "In our tests on 21 metals, its reflectance near 633 nm missed the measured one by 4 percentage points in the median, but by 19 to 28 in copper, TiN and AuAl₂, and in an earlier test by 38 in VN."}, "notes": ["The spectrum is that of independent particles, without local fields or spin–orbit coupling. The free electrons' damping isn't calculated, but taken as 0.1 eV. The transitions between bands are smeared by 0.1 eV, and their lifetimes, which would smooth peaks and dips, are left out.", "A reflectance is a flat surface's at normal incidence, and the colour is that of its mirror reflection in daylight. They and ε are means over polarisations. The film is free-standing and has that mean ε, and the sunlight is AM1.5G. The sphere is far smaller than the wavelength, and a value for a range is a mean over photon energy.", "r²SCAN misplaces the f levels of La, so the transitions from or to them are unreliable.", "The lowest plasmon is taken as the first energy at which ε₁ rises through zero with an ε₂ under 2, or under 5 if that zero is sharp. The strongest peak of energy loss can lie far higher. Over 8 eV ε₁ often grazes zero, so the plasmon can be many eV wide, and another zero could have counted. Its energy hasn't been tested against measurement."], "caution": "The crystal's structure or ground state is in some doubt; see the notes after the results.", "values": {"unscreened_plasma_energy_of_free_electrons_eV": 2.99, "least_unscreened_plasma_energy_over_polarisations_eV": 2.58, "polarisation_of_plasmon_and_onset": "along c", "lowest_plasmon_eV": 12.29, "interband_onset_eV": null, "reflectance_percent": {"450 nm": 50, "550 nm": 57, "633 nm": 60, "650 nm": 61}, "permittivity_at_633_nm": {"ε1": -6.0, "ε2": 18}, "interband_ε2": {"0.5 eV": 81, "0.75 eV": 58, "1 eV": 42, "1.25 eV": 31, "1.5 eV": 24, "2 eV": 17, "3 eV": 9.5, "5 eV": 7.4}, "plasmonic_quality_−ε1/ε2_at_633_nm": 0.34, "colour_CIELAB": {"L*": 80, "a*": 0, "b*": 7, "C*": 7}, "sunlight_absorbed_by_an_opaque_piece_percent": 39, "daylight_through_a_10_nm_film_percent": 28, "width_of_hyperbolic_range_eV": 0.0, "absorption_of_a_small_sphere_in_water_um2_per_um3": {"400 to 700 nm": 21, "700 to 1350 nm": 4.9}, "mean_interband_ε2_from_800_to_2500_nm": 44}, "structure": {"cell": {"a": 5.847, "b": 8.08, "c": 5.569}, "sites": [["La", "4d", 0.1447, 0.1017, 0.25], ["Pd", "4d", 0.3748, 0.4622, 0.25], ["Al", "4c", 0.6339, 0.25, 0]], "relaxed_in": "r²SCAN", "starting_structure": "a calculated one from the Alexandria database"}, "ground_state": {"method": "r²SCAN", "program": "dft", "energy_above_hull_meV_per_atom": 38, "magnetic_order": "none"}, "notes_on_the_results": {"notes": ["The free electrons' plasma energy is 2.99 eV (2.6 along a, 3.0 along b and 3.4 along c). The plasmon is given for light polarised along c, where the crystal conducts best. With the transitions between bands, the lowest plasmon lies at 12.29 eV, where that polarisation's ε₁ rises through zero and ε₂, with the free electrons' part, is 0.94.", "For light polarised along c, the ε₂ of the transitions between bands is already over 1 at 0.3 eV, the lowest energy that is looked at, so no onset is given. A clear window, in which it stays under 1 just above the plasmon, is looked for only where the plasmon lies under 5 eV.", "At 633 nm, depending on the polarisation, it reflects 56% along a, 66% along b and 59% along c, a contrast of 9 points by the unrounded values.", "The absorption of a small sphere of it in water has no strong, clear peak between 0.5 and 5 eV, but rises to 70 μm² per μm³ by 5 eV. The sphere's plasmon needs ε₁ near −3.5 and a small ε₂.", "From 3.21 eV to 4.61 eV, ε₁ is negative for one polarisation and positive for another, and that is the widest of several such stretches. But to count as hyperbolic it has to be larger in size than ε₂ in both, and no such range is 0.05 eV wide. Within that stretch it comes nearest at 3.40 eV, where ε is 1.2 + 10i along a, 0.20 + 8.0i along b and −1.8 + 10i along c.", "The remaining notes are on the crystal's structure and ground state.", "The crystal lies 38 meV per atom above another structure of this formula, one built by analogy with a form of SmPdAl, in space group Pnma."]}, "run_times": {"this_property": ["r²SCAN single point with independent-particle optics (12 atoms, 240 k-points, 120-point k-mesh for the optics, 209 bands, k·p interpolation between the k-points): 3.7 min on 4 vCPUs (Intel Xeon)."]}}